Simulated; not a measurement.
{"formula": "NiIn10S10", "space_group": "Pbam", "property": "electric field gradients and quadrupole couplings", "method": {"name": "r²SCAN", "program": "our DFT code", "known_error": "In our tests on 74 crystals, 83 quadrupole couplings of various elements lay typically 10% from the measured ones, and within 25% four times in five, though small ones can be far off."}, "notes": ["The gradients are for atoms at rest. Vzz is the tensor's principal value of largest size. A coupling is the size of eQVzz/h, for the isotope's tabulated quadrupole moment Q (Stone, IAEA, INDC(NDS)-0833, 2021). A site's number counts its element's sites in the structure's order.", "Spin–orbit coupling is left out, which can move the gradients at and beside In. In our tests it moved some heavy elements' by next to nothing, and Bi's in Bi₂Se₃ by over half.", "The gradient at Ni is less sure than the known error says. In our repeats of gradients over 0.3 × 10²¹ V/m² that passed our other checks, our DFT code's and VASP's sizes differed by over a quarter at 17 of 48 sites of Ni and 12 of 44 of Ir, against 4% of all others."], "caution": "Some of these results are doubtful; see the notes after them.", "structure": {"cell": {"a": 11.32, "b": 11.999, "c": 7.346}, "sites": [["Ni", "2a", 0, 0, 0], ["In", "4f", 0, 0.5, 0.2676], ["In", "4g", 0.1596, 0.1491, 0], ["In", "4h", 0.1494, 0.2219, 0.5], ["In", "8i", 0.1197, 0.9103, 0.2433], ["S", "4g", 0.1138, 0.6072, 0], ["S", "4h", 0.0715, 0.7737, 0.5], ["S", "4h", 0.2194, 0.0322, 0.5], ["S", "8i", 0.1702, 0.3241, 0.2166]], "relaxed_in": "r²SCAN", "starting_structure": "a calculated one from the Open Quantum Materials Database"}, "values": {"sites": {"Ni": {"Vzz_1e21_V_per_m2": 1.86, "asymmetry": 0.67, "isotope": "61Ni", "quadrupole_coupling_size_MHz": 7.27, "highest_NQR_line_MHz": 3.9}, "In1": {"Vzz_1e21_V_per_m2": -9.62, "asymmetry": 0.31, "Vzz_axis": "along c", "isotope": "115In", "quadrupole_coupling_size_MHz": 180, "highest_NQR_line_MHz": 29.7}, "In2": {"Vzz_1e21_V_per_m2": -16.8, "asymmetry": 0.59, "Vzz_axis": "towards a neighbouring Ni", "isotope": "115In", "quadrupole_coupling_size_MHz": 314, "highest_NQR_line_MHz": 50.8}, "In3": {"Vzz_1e21_V_per_m2": 9.53, "asymmetry": 0.26, "Vzz_axis": "at 85° to its shortest bond (to S)", "isotope": "115In", "quadrupole_coupling_size_MHz": 178, "highest_NQR_line_MHz": 29.5}, "In4": {"Vzz_1e21_V_per_m2": -19.4, "asymmetry": 0.22, "Vzz_axis": "towards a neighbouring Ni", "isotope": "115In", "quadrupole_coupling_size_MHz": 362, "highest_NQR_line_MHz": 60.2}, "S1": {"Vzz_1e21_V_per_m2": -11.6, "asymmetry": 0.04, "isotope": "33S", "quadrupole_coupling_size_MHz": 19.4, "highest_NQR_line_MHz": 9.72}, "S2": {"Vzz_1e21_V_per_m2": -3.45, "asymmetry": 0.79, "isotope": "33S", "quadrupole_coupling_size_MHz": 5.8, "highest_NQR_line_MHz": 3.19}, "S3": {"Vzz_1e21_V_per_m2": -6.34, "asymmetry": 0.97, "isotope": "33S", "quadrupole_coupling_size_MHz": 10.6, "highest_NQR_line_MHz": 6.1}, "S4": {"Vzz_1e21_V_per_m2": 3.42, "asymmetry": 0.98, "isotope": "33S", "quadrupole_coupling_size_MHz": 5.74, "highest_NQR_line_MHz": 3.3}}}, "ground_state": {"method": "r²SCAN", "program": "our DFT code", "energy_above_hull_meV_per_atom": 55, "magnetic_order": "none"}, "notes_on_the_results": {"notes": ["By Löwdin's projections, In1's p orbital along the axis of Vzz holds 0.56 electrons, and the two across it 0.41 each on average; In2's p orbital along the axis of Vzz holds 0.66 electrons, and the two across it 0.46 each on average; In4's p orbital along the axis of Vzz holds 0.68 electrons, and the two across it 0.46 each on average. These counts move charge from anions to cations, so they compare only between sites with like neighbours, and to about 0.03 electron. In our tests such counts followed large changes of a gradient, but not always those of about 10%.", "Where the asymmetry is near 1, Vzz's sign and axis say little.", "The remaining notes are on the crystal's structure and ground state.", "In r²SCAN, a gap as narrow as this crystal's is often half the real one, or less."]}, "run_times": {"this_property": ["Our DFT code, r²SCAN single point with electric field gradients (42 atoms, 54 k-points): 40 s on 16 vCPUs (Intel Xeon).", "Our DFT code, r²SCAN single point (42 atoms, 54 k-points): 79 s on 16 vCPUs (Intel Xeon).", "Together these used 32 vCPU-minutes."]}}